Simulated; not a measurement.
{"formula": "Ba2SrIn", "space_group": "P4/mmm", "property": "electric field gradients and quadrupole couplings", "method": {"name": "r²SCAN", "program": "dft", "known_error": "In our tests on 74 crystals, 83 quadrupole couplings of various elements lay typically 10% from the measured ones, and within 25% four times in five, though small ones can be far off."}, "notes": ["The gradients are for atoms at rest. Vzz is the tensor's principal value of largest size. A coupling is the size of eQVzz/h, for the isotope's tabulated quadrupole moment Q (Stone, IAEA, INDC(NDS)-0833, 2021).", "Spin–orbit coupling is left out, which can move the gradients at and beside In. In our tests it moved some heavy elements' by next to nothing, and Bi's in Bi₂Se₃ by over half."], "caution": "Some of these results are doubtful; see the notes after them.", "structure": {"cell": {"a": 4.339, "c": 10.687}, "sites": [["Ba", "2g", 0, 0, 0.3163], ["Sr", "1c", 0.5, 0.5, 0], ["In", "1d", 0.5, 0.5, 0.5]], "relaxed_in": "r²SCAN", "starting_structure": "a calculated one from the Alexandria database"}, "values": {"sites": {"Ba": {"Vzz_1e21_V_per_m2": 2.1, "asymmetry": 0.0, "isotope": "137Ba", "quadrupole_coupling_size_MHz": 12.0, "highest_NQR_line_MHz": 6.0}, "Sr": {"Vzz_1e21_V_per_m2": 2.03, "asymmetry": 0.0, "isotope": "87Sr", "quadrupole_coupling_size_MHz": 15.0, "highest_NQR_line_MHz": 2.49}, "In": {"Vzz_1e21_V_per_m2": -3.37, "asymmetry": 0.0, "Vzz_axis": "along c", "isotope": "115In", "quadrupole_coupling_size_MHz": 62.9, "highest_NQR_line_MHz": 10.5}}}, "ground_state": {"method": "r²SCAN", "program": "dft", "energy_above_hull_meV_per_atom": 57, "magnetic_order": "none"}, "notes_on_the_results": {"notes": ["By Löwdin's projections, In's p orbital along the axis of Vzz holds 0.83 electrons, and the two across it 0.65 each on average. These counts move charge from anions to cations, so they compare only between sites with like neighbours, and to about 0.03 electron. In our tests an imbalance of under 0.2 electron followed the gradient poorly.", "At Ba and Sr, a coarser mesh of k-points may change the gradient by up to a quarter, or by 0.04 × 10²¹ V/m² where it is small."]}, "run_times": {"this_property": ["r²SCAN single point with electric field gradients (4 atoms, 5,054 k-points): 12 s on 16 vCPUs (AMD EPYC).", "r²SCAN single point with electric field gradients (4 atoms, 1,960 k-points): 20 s on 4 vCPUs (AMD EPYC).", "r²SCAN single point (4 atoms, 1,024 k-points): 19 s on 4 vCPUs (AMD EPYC).", "Together these used 5.8 vCPU-minutes."]}}